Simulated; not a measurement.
{"formula": "SrLa2S2F4", "space_group": "I4/mmm", "property": "Seebeck coefficient against doping and temperature", "of": {"carriers": "electrons"}, "method": {"name": "Boltzmann equation at a constant relaxation time, on HSE06's bands with spin–orbit coupling, as our own script fitted them to its levels and r²SCAN's", "program": "The DFT code and BoltzTraP2 26.3.1", "known_error": "In our only tests with gaps over 1 eV in r²SCAN, on three oxides and TiCoSb, whose gaps reach 2.2 eV, it fell short of all 14 measured coefficients, typically by a third. Our checks add no k-points between the lines that a note describes, so a value can occasionally be off by several times what they show, above all where many bands cross near an edge, as in a supercell."}, "notes": ["Each mass is that of one parabolic band with as many electrons and the same conductivity or Seebeck coefficient.", "The values without an axis are for grains of all orientations side by side.", "While one sign of carrier conducts, the coefficient depends on how the relaxation time changes with energy, and not on its length. The second set of values has scattering in proportion to the density of states, which in doped crystals missed measurements by more, nearly always falling short, and sometimes had the wrong sign.", "The highest power factor is sought among the dopings of 10¹⁷ to 10²¹ per cm³ that give the coefficient the carriers' own sign, and leave the Fermi level within 0.5 eV of the gap.", "Doping only moves the Fermi level in the static crystal's bands, which is crude at 10²¹ per cm³. Phonon drag and polarons are left out, and whether the crystal can be so doped or so heated isn't calculated.", "The remaining notes are on the crystal's structure and ground state.", "The gap in r²SCAN is typically 20 to 30% too narrow, by our tests."], "caution": "Some of these results are doubtful; see the notes after them.", "values": {"net_doping_per_cm3": [1e+18, 1e+19, 1e+20, 1e+21], "seebeck_coefficient_microvolt_per_K": {"300 K": [-439, -246, -89, null], "600 K": [-527, -330, -145, null], "900 K": [-572, -374, -181, null]}, "seebeck_coefficient_with_scattering_by_density_of_states_microvolt_per_K": {"300 K": [-386, -197, -69, null], "600 K": [-486, -292, -126, null], "900 K": [-543, -346, -164, null]}, "seebeck_coefficient_by_axis_microvolt_per_K": {"a": {"300 K": [-441, -249, -92, null], "600 K": [-530, -333, -148, null], "900 K": [-574, -376, -183, null]}, "c": {"300 K": [-406, -210, -33, null], "600 K": [-466, -268, -75, null], "900 K": [-500, -302, -105, null]}}, "conductivity_over_relaxation_time_1e18_per_ohm_m_s": {"300 K": [0.056, 0.56, 5.3, null], "600 K": [0.053, 0.53, 5.2, null], "900 K": [0.052, 0.52, 5.0, null]}, "conductivity_over_relaxation_time_by_axis_1e18_per_ohm_m_s": {"a": {"300 K": [0.078, 0.78, 7.6, null], "600 K": [0.076, 0.76, 7.5, null], "900 K": [0.075, 0.75, 7.4, null]}, "c": {"300 K": [0.012, 0.11, 0.63, null], "600 K": [0.0078, 0.074, 0.49, null], "900 K": [0.0055, 0.053, 0.39, null]}}, "fermi_level_above_the_conduction_band_bottom_eV": {"300 K": [-0.06, 0.0, 0.11, null], "600 K": [-0.19, -0.06, 0.09, null], "900 K": [-0.33, -0.15, 0.07, null]}, "conductivity_mass_in_electron_masses": {"300 K": [0.5, 0.51, 0.53, null], "600 K": [0.53, 0.53, 0.55, null], "900 K": [0.54, 0.55, 0.56, null]}, "seebeck_mass_in_electron_masses": {"300 K": [0.65, 0.66, 0.68, null], "600 K": [0.65, 0.65, 0.63, null], "900 K": [0.61, 0.61, 0.59, null]}, "highest_power_factor_over_relaxation_time_1e10_W_per_m_K2_s": {"300 K": 4.6, "600 K": 11, "900 K": 17}, "doping_at_that_power_factor_per_cm3": {"300 K": 5e+19, "600 K": 9e+19, "900 K": 1e+20}, "seebeck_coefficient_at_that_power_factor_microvolt_per_K": {"300 K": -128, "600 K": -154, "900 K": -163}, "gap_of_these_bands_eV": 2.68}, "structure": {"cell": {"a": 4.062, "c": 19.747}, "sites": [["Sr", "2a", 0, 0, 0], ["La", "4e", 0, 0, 0.345], ["S", "4e", 0, 0, 0.1966], ["F", "8g", 0, 0.5, 0.0726]], "relaxed_in": "r²SCAN", "starting_structure": "a calculated one, made by putting other elements into a structure from the Materials Project or the Crystallography Open Database and relaxing it with the learned potential PET-OMat"}, "ground_state": {"method": "r²SCAN", "program": "dft", "energy_above_hull_meV_per_atom": 1, "magnetic_order": "none"}, "notes_on_the_results": {"notes": ["The bands are r²SCAN's, corrected by a fit to HSE06's own levels at 41 k-points. Near the edges the fit misses a point that is left out of it by about 3 meV, on average.", "The bands have a gap of 2.68 eV, against a gap of 2.18 eV in r²SCAN with spin–orbit coupling. HSE06 places f bands only roughly, so these results would be unreliable if the narrow f bands of La lay near a band edge, which this calculation doesn't tell.", "Within 0.3 eV of their bottom, the conduction bands have minima at the zone-boundary point k = (0, 0, 1) (one valley). Here k is in the reciprocal axes of the conventional cell. Valleys with a barrier of under 15 meV between them count as one. Where two bands cross, the interpolation can make the crossing look like a valley.", "The sums count the calculated bands' states within 1.2 eV of the band edges, with BoltzTraP2's limit on the Fermi function's argument (fd._FD_XMAX) set to 60. For the second set, our script finds the mean squared velocity at each energy in bins of 0.005 meV, on up to eight randomly shifted k-meshes.", "BoltzTraP2 interpolated the bands from 194 k-points that symmetry leaves distinct, and misses further points near the edges by about 3 meV. The crystal's lattice planes lie up to 9.9 Å apart, so each k-point near a band edge was put on a line of 12 across the zone, at right angles to those planes. As a check, the sums were repeated with lines of half as many, and with a Fourier series that is smoother from one line to the next, each time with other random shifts. That changes the given tables of Seebeck coefficients and conductivities by 1% or less, with a coefficient's size taken as at least 86 μV/K and at most 500.", "A null Seebeck coefficient at one doping is where the Fermi level would lie over 0.5 eV beyond the gap, which wasn't calculated."]}, "run_times": {"this_property": ["r²SCAN+SOC single point with band energies, 3 runs (9 atoms, 64 k-points): from 10 s (bands at 30 k-points) to 15 s (bands at 90 k-points) on 16 vCPUs (AMD EPYC), summing to 38 s.", "r²SCAN+SOC single point with band energies, 2 runs (9 atoms, 64 k-points): 13 s (bands at 9 k-points) and 16 s (bands at 10 k-points) on 4 vCPUs (AMD EPYC).", "Gaussian-process model of a hybrid's correction to the bands, 3 runs: 1 to 2 s each on 4 vCPUs (Intel Xeon), summing to 5 s.", "HSE06+SOC single point with band energies, 2 runs (9 atoms, 49 k-points, light settings): 57 s (bands at 13 k-points) and 58 s (bands at 18 k-points) on 16 vCPUs (AMD EPYC).", "r²SCAN+SOC single point with band energies (9 atoms, 64 k-points, bands at 90 k-points): 37 s on 16 vCPUs (Intel Xeon).", "BoltzTraP2, band interpolation and Boltzmann transport, 3 runs (9 atoms, 6 bands): from 10 s (134 irreducible k-points) to 14 s (194 irreducible k-points) on 4 vCPUs (AMD EPYC), summing to 34 s.", "BoltzTraP2, band interpolation and search for valleys (9 atoms, 6 bands, 110 irreducible k-points): 3 s on 4 vCPUs (AMD EPYC).", "Together these used 55 vCPU-minutes."]}}